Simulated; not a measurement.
{"formula": "RbAcS2", "space_group": "R-3m", "property": "effective masses", "method": {"name": "r²SCAN+rVV10 without spin–orbit coupling or phonons, as the bare bands' conductivity masses, averaged over each edge's carriers at 300 K", "program": "The DFT code and BoltzTraP2 26.3.1", "known_error": "In our tests against HSE06 with spin–orbit coupling, r²SCAN's mean masses were 8% off for the electrons of 12 semiconductors and 13% off for the holes of nine, which were mostly too light."}, "notes": ["A carrier's mass is the harmonic mean over directions.", "The distance to the next band is the least at one k-point, among the states within 0.1 eV of the edge.", "Spin–orbit coupling on its heavy atoms can change the masses markedly.", "Spin–orbit coupling splits a degenerate valence top, and can make the holes' density-of-states mass lighter.", "Coordinates of k are in the reciprocal axes of the conventional cell.", "The remaining notes are on the crystal's structure and ground state.", "The gap in r²SCAN+rVV10 is typically 20 to 30% too narrow, by our tests."], "values": {"electron_mass_mₑ": 0.59, "electron_masses_by_direction_mₑ": {"in the ab plane": 0.58, "along c": 0.63}, "electron_density_of_states_mass_mₑ": 1.4, "effective_density_of_conduction_states_at_300_K_per_cm3": 4.2e+19, "conduction_bottom_at": "zone-boundary point k = (0, 0.5, 1)", "distance_to_the_next_conduction_band_eV": 2.1, "hole_mass_mₑ": 2.5, "hole_masses_by_direction_mₑ": {"in the ab plane": 2.0, "along c": 5.0}, "hole_density_of_states_mass_mₑ": 6.6, "effective_density_of_valence_states_at_300_K_per_cm3": 4.3e+20, "valence_top_at": "Γ", "distance_to_the_next_valence_band_eV": 0.0}, "structure": {"cell": {"a": 4.436, "c": 22.874}, "sites": [["Rb", "3a", 0, 0, 0], ["Ac", "3b", 0, 0, 0.5], ["S", "6c", 0, 0, 0.2357]], "relaxed_in": "r²SCAN+rVV10", "starting_structure": "a calculated one from the Alexandria database"}, "ground_state": {"method": "r²SCAN+rVV10", "program": "dft", "energy_above_hull_meV_per_atom": 0, "magnetic_order": "none"}, "notes_on_the_results": {"notes": ["Two bands meet at the valence top, to within 5 meV."]}, "run_times": {"this_property": ["r²SCAN+rVV10 single point with band energies, 4 runs (4 atoms, 75 k-points): from 8 s (bands at 58 k-points) to 10 s (bands at 262 k-points) on 4 vCPUs (AMD EPYC), summing to 37 s.", "r²SCAN+rVV10 single point with band energies, 2 runs (4 atoms, 75 k-points, bands at 320 k-points): 7 to 10 s each on 16 vCPUs (AMD EPYC).", "BoltzTraP2, band interpolation and Boltzmann transport (4 atoms, 4 bands, 655 irreducible k-points): 35 s on 4 vCPUs (Intel Xeon).", "Together these used 9.3 vCPU-minutes."]}}